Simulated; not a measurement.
{"formula": "RuBr3", "space_group": "P6_3/mcm", "property": "electric field gradients and quadrupole couplings", "method": {"name": "r²SCAN+rVV10", "program": "dft", "known_error": "In our tests on 74 crystals, none a known magnet or with a U, 83 quadrupole couplings lay typically 10% from the measured ones, but small ones can be far off, and in four salts with nearly degenerate d orbitals Fe's Mössbauer splittings were mostly 1.6 to 3 times too large."}, "notes": ["The gradients are for atoms at rest. Vzz is the tensor's principal value of largest size. A coupling is the size of eQVzz/h, for the isotope's tabulated quadrupole moment Q (Stone, IAEA, INDC(NDS)-0833, 2021).", "The gradients are those of the magnetic state, whose order, uneven filling of the orbitals or slight distortion can give a site a gradient or an asymmetry that the structure's symmetry forbids. Where it makes a site's atoms differ, the largest is given. An NQR line leaves out the hyperfine field of that order, which would split it.", "The remaining notes are on the crystal's structure and ground state.", "A measured crystal that otherwise matches it is reported with a distortion to a lower symmetry, which the calculated one lacks.", "Without a U, r²SCAN+rVV10 can turn an insulating oxide or halide with moments into a metal.", "r²SCAN+rVV10 can give a metal moments that are too large, or that the real one lacks, and can choose the wrong order."], "caution": "Some of these results are doubtful; see the notes after them.", "structure": {"cell": {"a": 6.435, "c": 5.809}, "sites": [["Ru", "2b", 0, 0, 0], ["Br", "6g", 0.3154, 0, 0.25]], "relaxed_in": "r²SCAN+rVV10", "starting_structure": "a calculated one from the Materials Project"}, "values": {"sites": {"Ru": {"Vzz_1e21_V_per_m2": 8.97, "asymmetry": 0.0, "isotope": "101Ru", "quadrupole_coupling_size_MHz": 99.8, "highest_NQR_line_MHz": 29.9}, "Br": {"Vzz_1e21_V_per_m2": -37.9, "asymmetry": 0.29, "Vzz_axis": "at right angles to c", "isotope": "79Br", "quadrupole_coupling_size_MHz": 283, "highest_NQR_line_MHz": 143}}}, "ground_state": {"method": "r²SCAN+rVV10", "program": "dft", "energy_above_hull_meV_per_atom": 0, "magnetic_order": "ferromagnetic"}, "notes_on_the_results": {"notes": ["By Löwdin's projections, Br's p orbital along the axis of Vzz holds 1.94 electrons, and the two across it 1.62 each on average. These counts move charge from anions to cations, so they compare only between sites with like neighbours, and to about 0.03 electron. In our tests such counts followed large changes of a gradient, but not always those of about 10%.", "At Ru, a coarser mesh of k-points may change the gradient by up to a quarter, or by 0.04 × 10²¹ V/m² where it is small."]}, "run_times": {"this_property": ["r²SCAN+rVV10 single point with electric field gradients, 2 runs (8 atoms, spin-polarised): 21 s (1,100 k-points) and 64 s (2,366 k-points) on 16 vCPUs (AMD EPYC).", "r²SCAN+rVV10 single point (8 atoms, 576 k-points, spin-polarised): 20 s on 16 vCPUs (AMD EPYC).", "Together these used 28 vCPU-minutes."]}}